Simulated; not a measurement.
{"molecule": "(CH2SiH2)3", "what": "The cross section and rate for the ionisation of 1,3,5-trisilacyclohexane by electrons, with its polarisability, in the gas", "formula": "C3H12Si3", "smiles": "C1[SiH2]C[SiH2]C[SiH2]1", "about": "Each species is calculated as one molecule in vacuum, in its lowest form found. Molecules are chosen to fill series, and some have never been made.", "series": ["The ions of carbosilanes, in the gas"], "method": {"structure": "The lowest form found of the neutral, a singlet, from starts that the learned potential OrbMol-v2 proposed. It was relaxed in ωB97X-D3(BJ), in PySCF.", "cross_section": "The binary-encounter-Bethe (BEB) model of Kim and Rudd (Phys. Rev. A 50, 3954), a formula with no fitted constant, on the binding and kinetic energies of Hartree–Fock orbitals from PySCF 2.15.1. Those are in def2-TZVP. The level with the largest share (95%) of the orbital that ωB97X-D3(BJ)'s ion lacks is moved to ωB97M-V's vertical ionisation energy, as is any that lies above that, and the others keep Hartree–Fock's energies, which are often too deep. The rates depend strongly on those levels, so they're rougher than the peak. It's the total over all the ions that a collision gives, but leaves out excitation followed by autoionisation. Orbitals of like energies are listed together. Atoms beyond Ne have that basis uncontracted, and SBKJC core potentials, after Huo and Kim (Chem. Phys. Lett. 319, 576). Ionisation from those cores is left out.", "on_G₀W₀'s_levels": "The same sum, on ωB97X-D3(BJ)'s orbitals in that basis, with their binding energies from PySCF's G₀W₀ (density-fitted, by analytic continuation), and with no level moved. Each estimates a band of the photoelectron spectrum, without spin–orbit coupling, though beyond about 20 eV a real band often breaks up into satellites. Levels that DFT puts deeper than 40 eV only keep DFT's energies, and are marked so. A level's make-up is Löwdin's, in the free atoms' orbitals.", "dipole_and_polarisability": "ωB97M-V without its VV10 term, in PySCF, with all electrons in x2c-TZVPPall and diffuse functions. The polarisability is the electronic part alone, from the dipole in small static fields."}, "checks_against_measurements": ["On 13 measured peak cross sections of main-group molecules (etchants, CO2 and halides of Si, Ga, Ge and Sn), BEB on Hartree–Fock's levels is off by a mean of 1.54 Å² (20.6%), and it misses the limits that were set beforehand (20% in values, 50% in their differences, and 85% of those with the right sign). Its mean signed error is -9.8%, and its largest is 3.71 Å². Its differences between related molecules are 38% off, and 10 of the 11 that are clearly not zero have the right sign. On those 13, BEB on G₀W₀'s levels is off by 22.7%, and misses the limits too. On 7 more (alcohols, oxides of nitrogen and C2H2), which are too few to judge, the two are off by 12.5% and 20.6%, or 16.1% and 19.5% with a rough value for SiMe4.", "The rates, and the cross sections away from the peak, aren't checked.", "On 240 measured photoelectron bands up to 20 eV, of 50 small closed-shell molecules with no metal (matched in order), G₀W₀ is off by a mean of 0.24 eV (1.6%) and at most 1.0 eV, which passes the limit of 3% that was set beforehand. On 58 measured first bands of closed shells, many with heavy atoms, G₀W₀ is off by a mean of 0.15 eV (1.3%) and at most 0.5 eV, which passes the limit of 3% that was set beforehand. Radicals' aren't checked.", "On 16 measured polarisabilities (of hydrides, halides, three metallocenes and OsO4), ωB97M-V is off by a mean of 0.31 Å³ (3.6%), which passes the limit of 6% that was set beforehand, as do its trends. Its mean signed error is -2.2%, and its largest is 0.93 Å³. Its differences between related molecules are 11% off, and 23 of the 23 that are clearly not zero have the right sign."], "vertical_ionisation_energy_eV": {"ωB97M-V": 10.28, "PBE0-D3(BJ)": 9.87, "r²SCAN-D4": 9.62, "B2GP-PLYP-D3(BJ)": 10.31, "CCSD(T)": 10.35}, "Hartree–Fock_orbitals_[binding_eV,kinetic_eV,electrons]": [[11.2, 24.8, 4, "moved to the ionisation energy"], [12.0, 26.0, 2], [12.4, 20.1, 6], [13.3, 21.8, 4], [14.5, 16.1, 2], [15.3, 23.9, 4], [16.2, 21.9, 2], [18.0, 16.8, 2], [18.6, 13.7, 4], [25.3, 31.1, 4], [26.7, 25.9, 2], [304.8, 435.9, 6]], "BEB_cross_section_Å²": {"12 eV": 0.499, "15 eV": 2.71, "20 eV": 7.38, "30 eV": 13.9, "50 eV": 18.6, "70 eV": 19.1, "100 eV": 18.1, "200 eV": 13.8, "500 eV": 7.79, "1000 eV": 4.65}, "its_peak": {"eV": 66, "Å²": 19.2}, "BEB_rate_coefficient_for_Maxwellian_electrons_m³_per_s": {"kT = 2 eV": {"value": 4e-16, "with_the_methods'_highest_and_lowest_ionisation_energies": [3.9e-16, 5.2e-16]}, "kT = 3 eV": {"value": 3.7e-15, "with_the_methods'_highest_and_lowest_ionisation_energies": [3.6e-15, 4.3e-15]}, "kT = 5 eV": {"value": 2.6e-14, "with_the_methods'_highest_and_lowest_ionisation_energies": [2.5e-14, 2.8e-14]}, "kT = 10 eV": {"value": 1.4e-13, "with_the_methods'_highest_and_lowest_ionisation_energies": [1.4e-13, 1.4e-13]}}, "on_G₀W₀'s_levels": {"G₀W₀_levels_[binding_eV,kinetic_eV,electrons,make-up]": [[10.6, 25.0, 4, "44% C 2p, 31% H 1s"], [11.2, 26.2, 2, "72% C 2p, 25% Si 3p"], [11.7, 20.4, 6, "50% H 1s, 25% Si 3p"], [12.5, 22.6, 4, "42% C 2p, 30% H 1s"], [13.7, 16.2, 2, "44% H 1s, 31% Si 3p"], [14.3, 24.2, 4, "57% C 2p, 34% H 1s"], [15.1, 22.0, 2, "59% C 2p, 30% H 1s"], [16.6, 17.6, 2, "35% H 1s, 31% C 2p"], [17.0, 14.1, 4, "35% Si 3s, 29% H 1s"], [22.0, 31.4, 4, "50% C 2s, 26% H 1s"], [23.1, 25.5, 2, "45% C 2s, 23% H 1s"], [279.0, 435.5, 6, "99% C 1s", "DFT's"]], "BEB_cross_section_Å²": {"12 eV": 0.554, "15 eV": 3.35, "20 eV": 8.7, "30 eV": 15.8, "50 eV": 20.5, "70 eV": 21.0, "100 eV": 19.7, "200 eV": 14.9, "500 eV": 8.35, "1000 eV": 4.97}, "its_peak": {"eV": 64, "Å²": 21.0}, "BEB_rate_coefficient_for_Maxwellian_electrons_m³_per_s": {"kT = 2 eV": 4.7e-16, "kT = 3 eV": 4.3e-15, "kT = 5 eV": 3e-14, "kT = 10 eV": 1.6e-13}, "agreement": "Its first level, at 10.60 eV, is 3% above ωB97M-V's vertical ionisation energy without its spin–orbit shift. Its peak is 10% above that on Hartree–Fock's levels, and its rate at kT = 3 eV is 18% above theirs."}, "in_ωB97M-V": {"dipole_moment_D": 1.31, "mean_polarisability_Å³": 16.6}, "atoms_in_ωB97X-D3(BJ)_Å": "C 0.000 0.000 0.000; Si -1.378 -0.807 0.972; C -2.951 0.183 0.767; Si -2.731 1.967 1.281; C -1.332 2.732 0.305; Si 0.266 1.781 0.501; H 0.934 -0.569 0.133; H -0.255 -0.033 -1.073; H -1.581 -2.215 0.525; H -1.005 -0.839 2.414; H -3.254 0.153 -0.294; H -3.762 -0.278 1.353; H -3.994 2.731 1.076; H -2.400 2.020 2.732; H -1.609 2.744 -0.763; H -1.186 3.778 0.618; H 1.349 2.401 -0.314; H 0.690 1.829 1.929", "run_times": ["ωB97X-D3(BJ) relaxations of a neutral species, with its vibrations, and its single points in four functionals and with spin–orbit coupling, and its ions at that structure, its Hartree–Fock orbitals and its dipole in small fields, in PySCF (18 atoms): 490 s on 8 vCPUs (AMD EPYC).", "ωB97X-D3(BJ) single points of a neutral and its cation, with the neutral's Hartree–Fock orbitals and G0W0 levels, in PySCF (18 atoms): 97 s on 4 vCPUs (AMD EPYC)."]}